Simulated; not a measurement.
{"formula": "Ag2Sb3Te3Se2", "space_group": "I4/mmm", "property": "Bader charges", "method": {"name": "r²SCAN+rVV10, with Bader's analysis of the density", "program": "our DFT code", "known_error": "In our tests on over 100 crystals, our DFT code's and VASP's mean charges of an element differed by 0.01 e in the median, and by about 0.3 e at most, in perchlorates, where our DFT code's match a calculation with all the electrons."}, "notes": ["Sites are numbered by element in the order of the structure's list, and are given only where an element's atoms differ by 0.05 e or more.", "A Bader charge is not an oxidation state: in a salt it's usually smaller, and in an alloy it also counts how the atoms share the space.", "Our own script averages the atoms' charges, and gives any maximum of the density on a bond between two like atoms of a non-metal or metalloid to those atoms.", "Electrons between the atoms, as in an electride, count as an atom's unless the density has a maximum there.", "The values leave out spin–orbit coupling."], "values": {"mean_charges_e": {"Ag": 0.34, "Sb": 0.55, "Te": -0.36, "Se": -0.63}, "charges_of_unlike_sites_e": {"Sb1": 0.44, "Sb2": 0.6}, "mean_basin_volumes_Å3": {"Ag": 21.2, "Sb": 26.7, "Te": 35.9, "Se": 28.9}}, "structure": {"cell": {"a": 4.392, "c": 29.885}, "sites": [["Ag", "4d", 0, 0.5, 0.25], ["Sb", "2a", 0, 0, 0], ["Sb", "4e", 0, 0, 0.3885], ["Te", "2b", 0, 0, 0.5], ["Te", "4e", 0, 0, 0.105], ["Se", "4e", 0, 0, 0.3015]], "relaxed_in": "r²SCAN+rVV10", "starting_structure": "a calculated one from the Alexandria database"}, "ground_state": {"method": "r²SCAN+rVV10", "program": "our DFT code", "energy_above_hull_meV_per_atom": 93, "magnetic_order": "none"}, "run_times": {"this_property": ["Our DFT code, r²SCAN+rVV10 single point with Bader charges (10 atoms, 324 k-points): 27 s on 4 vCPUs (AMD EPYC)."]}}